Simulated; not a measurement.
{"formula": "K4NpF10", "space_group": "I4/m", "property": "band gap", "method": {"name": "HSE06, without phonons or spin–orbit coupling", "program": "dft", "known_error": "We have no test on such magnets, and in our tests on four magnetic dioxides of actinides HSE06 missed the measured gap by 0.3 eV on average."}, "notes": ["HSE06 with spin–orbit coupling isn't set up here for magnets.", "Spin–orbit coupling, which is left out, splits a partly filled f shell, and may change this gap markedly.", "Coordinates of k are in the reciprocal axes of the conventional cell.", "The remaining notes are on the crystal's structure and ground state.", "A partly filled 5f shell has several states in r²SCAN, and a calculation can end in one that is up to 0.1 eV per atom above the lowest, with another gap and another ranking of the magnetic orders.", "The ground state's moments on neptunium are the spins alone, without the orbital moments that spin–orbit coupling brings. The real moments on neptunium, and their order, may be quite different, or they may vanish.", "r²SCAN can give a metal moments that are too large, or that the real one lacks, and can choose the wrong order."], "caution": "The crystal's structure or ground state is in some doubt; see the notes after the results.", "values": {"band_gap_eV": 0.2, "gap_type": "direct", "valence_top_at": "zone-boundary point k = (0.5, 0.5, 0)", "conduction_bottom_at": "zone-boundary point k = (0.5, 0.5, 0)", "least_direct_gap_eV": 0.2, "band_gap_with_spin_orbit_eV": null}, "structure": {"cell": {"a": 9.451, "c": 5.917}, "sites": [["K", "8h", 0.1942, 0.404, 0], ["Np", "2a", 0, 0, 0], ["F", "4d", 0, 0.5, 0.25], ["F", "16i", 0.0898, 0.1615, 0.2088]], "relaxed_in": "r²SCAN", "starting_structure": "a calculated one from the Alexandria database"}, "ground_state": {"method": "r²SCAN", "program": "dft", "energy_above_hull_meV_per_atom": 19, "band_gap_eV": 0.0, "band_gap_with_spin_orbit_eV": 0.0, "magnetic_order": "ferromagnetic", "kind_of_order_is_decided_in_this_method": false}, "notes_on_the_results": {"notes": ["Both edges belong to the majority spin.", "The conduction bands are as low at the zone-boundary point k = (0.5, 0, 0.5), to within 0.01 eV.", "The remaining notes are on the crystal's structure and ground state.", "The magnetic order is undecided, since the lowest states are too close to rank with confidence.", "The ground state's Fermi level lies less than 0.1 eV below a gap of about 0.3 eV, with 1 hole between them for every 15 atoms. r²SCAN puts the filled 5f levels of neptunium too high and the empty ones too low, which can close a gap, and then makes its magnetic order unreliable. Such salts are usually insulators, so the real crystal may well have a gap."]}, "run_times": {"this_property": ["HSE06 single point with band energies, 2 runs (15 atoms, 75 k-points, spin-polarised): 11 min (bands at 6 k-points) and 17 min (bands at 5 k-points) on 16 vCPUs (Intel Xeon).", "HSE06 single point with band energies (15 atoms, 75 k-points, bands at 6 k-points, spin-polarised): 30 min on 32 vCPUs (Intel Xeon).", "PBEsol+U single point, 2 runs (15 atoms, 16 k-points, spin-polarised): 23 to 25 s each on 4 vCPUs (Intel Xeon).", "PBEsol+U search for the lowest filling of the orbitals (15 atoms, 16 k-points, spin-polarised, light settings): 4.1 min on 4 vCPUs (Intel Xeon).", "Together these used 24 vCPU-hours."]}}